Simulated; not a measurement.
{"material": "amorphous Ge₄₀Ga₁₁Se₄₉", "nominal_atomic_percent": {"Ga": 11.0, "Ge": 40.0, "Se": 49.0}, "how_its_cells_were_made": "A learned potential (a NEP) cooled 6 melts of about 100 atoms (starting temperature 1200 K) at 0.7 K/ps, under 0.3 GPa, and another, PET-MAD, annealed them. VASP, in r²SCAN+rVV10 without spin, then relaxed each glass's atoms and volume at 0 K. The melts were cooled under a load, which was chosen to bring six trial glasses near their measured densities. So fast a quench leaves more disorder than a real glass has, and the composition may really crystallise or unmix.", "cell": "Number 2 of 6. One cell's values scatter about the glass's.", "atoms_in_the_cell": {"Ga": 12, "Ge": 40, "Se": 49}, "structure": {"method": "A learned potential's quench, last relaxed in r²SCAN+rVV10 by our DFT code.", "cubic_cell_side_angstrom": 13.758, "positions_angstrom": {"Ga": [[1.54, 5.32, 8.66], [6.36, 5.45, 2.18], [1.47, 10.43, 8.88], [7.22, 1.4, 2.22], [4.19, 6.12, 5.63], [7.38, 8.21, 10.51], [9.84, 11.27, 10.56], [5.96, 5.96, 12.36], [10.64, 11.3, 4.32], [8.35, 10.27, 7.28], [3.29, 3.67, 11.3], [10.73, 3.19, 6.7]], "Ge": [[0.18, 12.72, 11.34], [8.51, 2.84, 13.27], [3.89, 8.78, 3.11], [4.32, 10.41, 6.63], [2.13, 6.96, 2.58], [5.58, 11.53, 10.28], [13.44, 4.32, 12.3], [13.42, 10.41, 11.94], [10.16, 5.64, 0.21], [8.21, 0.58, 9.19], [13.34, 6.15, 0.99], [12.43, 0.11, 7.49], [0.76, 13.54, 13.66], [3.34, 11.21, 3.12], [0.76, 3.04, 8.64], [11.63, 13.3, 3.03], [3.34, 3.51, 3.44], [4.41, 9.07, 13.24], [5.86, 8.84, 1.6], [7.03, 4.4, 8.94], [2.72, 2.08, 5.53], [2.54, 11.9, 5.43], [13.02, 8.52, 1.83], [12.8, 2.76, 10.38], [0.79, 2.28, 13.53], [12.37, 8.52, 8.14], [10.93, 3.67, 9.05], [0.37, 1.82, 6.59], [5.49, 12.32, 2.82], [2.17, 11.68, 0.97], [4.01, 3.01, 7.51], [6.45, 12.85, 5.06], [9.7, 6.54, 7.32], [12.49, 11.94, 5.93], [11.94, 3.11, 2.02], [6.46, 12.97, 13.3], [10.28, 11.27, 0.49], [13.17, 6.41, 5.27], [0.69, 9.86, 0.34], [12.31, 0.33, 10.04]], "Se": [[8.57, 0.49, 0.39], [10.07, 13.64, 10.98], [3.74, 11.39, 12.88], [4.63, 5.7, 0.59], [5.7, 3.87, 11.19], [12.82, 3.55, 5.53], [0.47, 8.85, 10.39], [0.69, 7.12, 7.35], [10.41, 10.89, 8.31], [12.12, 13.09, 0.62], [2.11, 5.37, 4.69], [7.6, 1.08, 4.5], [8.01, 3.69, 1.88], [5.08, 0.53, 1.41], [11.0, 7.94, 5.91], [6.35, 11.58, 7.87], [2.23, 8.07, 13.61], [0.12, 10.18, 6.8], [7.7, 7.95, 8.0], [0.51, 2.71, 2.16], [11.14, 3.12, 13.49], [8.26, 6.49, 11.89], [7.66, 7.44, 2.21], [4.03, 0.06, 5.88], [8.81, 2.93, 10.06], [1.86, 5.59, 11.08], [7.08, 10.91, 1.63], [5.12, 8.38, 5.22], [11.05, 9.91, 12.2], [0.52, 8.54, 3.86], [8.9, 4.69, 6.1], [3.14, 2.42, 13.3], [4.03, 5.43, 7.99], [7.7, 10.47, 11.36], [2.86, 2.07, 9.47], [0.0, 13.04, 4.14], [5.58, 4.54, 4.38], [4.97, 7.88, 11.1], [6.2, 0.17, 10.82], [10.27, 0.82, 6.77], [11.97, 6.7, 12.71], [1.86, 12.62, 9.65], [10.85, 6.07, 9.35], [8.43, 10.6, 4.9], [6.27, 2.44, 7.61], [11.45, 5.4, 2.58], [3.49, 9.23, 8.46], [10.6, 1.68, 3.29], [10.9, 9.63, 2.34]]}}, "density": {"method": "The volume that VASP's r²SCAN+rVV10 gave after the learned potential's quench.", "known_error": "It was about 4% under the measured density in 32 chalcogenide glasses and films.", "g_per_cm3": 4.85}, "thermal_conductivity": {"method": "Calculated by the harmonic theory of Allen and Feldman, in r²SCAN+rVV10 without spin, by our plane-wave PAW DFT code. That relaxed the cell's atoms again at its volume, to 0.003 eV/Å, and found its force constants by perturbation theory, at 420 eV and Γ. They were interpolated to 4×4×4 wavevectors, with the long-ranged forces of the Born charges. A mode's diffusivity sums its couplings to the others by the heat flux, and we gave that sum's delta function a Gaussian's standard deviation of 0.44 meV, which is four spacings of the lower half of the modes. The modes have Bose–Einstein statistics, and the structure is frozen at every temperature. Anharmonicity, the long free paths of sound waves, any electrons' heat and a film's interfaces are left out.", "known_error": "It usually reads low, and it failed its check on changes. For about 35 chalcogenide glasses and films at room temperature, it gave a median of about 0.75 of the measured value, and 0.6 to 1.15 for eight in ten. Most bulk selenides read about 0.7, as did Ge₂Sb₂Te₅, the best-measured film, while one laboratory's films and two Te-rich glasses mostly read high. It followed the changes among bulk Ge–Ga–Se glasses, but among like tellurides it did worse than assuming none. Other temperatures are unchecked, and many such glasses soften or crystallise below 600 K.", "at_300_k_w_per_m_k": 0.232, "along_x_y_and_z_at_300_k_w_per_m_k": [0.207, 0.258, 0.232], "by_temperature_w_per_m_k": {"100 K": 0.202, "150 K": 0.219, "200 K": 0.226, "250 K": 0.23, "300 K": 0.232, "400 K": 0.234, "500 K": 0.235, "600 K": 0.236}}, "dielectric_response": {"method": "Perturbation theory in r²SCAN+rVV10 by our DFT code, on one shifted k-point, with the ions' part from the harmonic modes at Γ. One soft mode can dominate that part in a cell.", "known_error": "These weren't checked against measurements, and defect levels in a quenched cell's gap can inflate them. In 99 chalcogenide cells the electronic constant was a median 6% above that of a method in VASP, and the static one 9%. In this cell, the program warned that the k-points may be too few for this response.", "electronic_dielectric_constant": 11.2, "static_dielectric_constant": 18.8, "mean_born_charges_e": {"Ga": 2.6, "Ge": 1.67, "Se": -2.0}}, "run_times": ["r²SCAN+rVV10 relaxation, perturbation theory with a field and Allen–Feldman sums in our DFT code (101 atoms): 2,938 s on 16 vCPUs (AMD EPYC)."]}